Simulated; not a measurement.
{"fragment": "MoOCl3", "formula": "MoOCl3", "face": "β-Mo₂N(001)", "about": "Part of a network of reactions for the thermal atomic layer deposition of Mo2N on itself. The slab was cut from the crystal at rev-vdW-DF2's lattice (a = 4.244, c = 7.987 Å), and is 10.3 Å thick, with its lowest 67% of atoms held and Mo and N outermost. In rev-vdW-DF2 it had the lowest surface energy of 12 endings with the film's own formula, of 8 low-index faces that aren't polar, each in its smallest cell. In rev-vdW-DF2's tests of this slab with Cl, CO and an adatom, a finer k-mesh than the energies' moved an energy of adsorption by up to 0.03 eV (1.3%), a wider cell (where the site was the same) by 0.01 eV (0.4%), and more held layers by 0.01 eV (0.6%), where the percentages are of those energies' mean size. In rev-vdW-DF2 3.5% of the bulk crystal's phonon modes are imaginary, down to 125i cm⁻¹, so it may distort, though this slab didn't. By that functional's static energies this ending would take up more N wherever the film is stable, so a lone fragment here binds to a face that would probably be partly covered. Vibrations are taken on a rigid slab, so by the reduced mass the stretch of a bond to one of its N, other than H's, can be a quarter or more too low. The film is taken to be this form of the crystal, though it may grow in another, or be amorphous.", "method": "Plane-wave PAW DFT. rev-vdW-DF2 made the structures and vibrations, from starts that learned potentials proposed, and r²SCAN+rVV10, optB88-vdW and RPBE are single points on those structures. optB88-vdW is close kin to rev-vdW-DF2, so their agreement shows little, and RPBE has no dispersion, so it binds large fragments too weakly. A star marks what is adsorbed. Each fragment is alone in its cell on a clean face, where a film that grows is crowded and rough. Energies are electronic, with no zero-point energy unless they say so. The slab is Mo72N36, with its lowest 72 atoms held, in a cell of 1.08 nm² by 25 Å, with a dipole correction. Its k-mesh is 2×2 shifted for structures and 3×3 shifted for energies, which are extrapolated from a Gaussian smearing of 0.2 eV. Each energy had a search for lower electronic states. rev-vdW-DF2's also tested for a magnet, and the other methods have spin only where it found one. Free molecules and solids were relaxed in rev-vdW-DF2 too, in cells and meshes of their own, and each method has one cutoff for them and the slab. Atoms count as bonded within 1.22 times the sum of their covalent radii plus 0.1 Å, and hollows of different stacking aren't told apart. Wavenumbers are with the slab held still, so by the reduced mass the stretch of a bond to one of its atoms is too low, by up to about half where that atom is much the lighter.", "search": "The learned potential PET-MAD relaxed 112 starts, which were made by bringing the free molecule down onto the face, and as that could put its centre on the slab, 72 more that were docked. It then tried 96 changes to the lowest. Another learned potential relaxed 144 more starts. DFT relaxed 3 of the proposed structures. Its state came from none of those searches' starts, but from a second search or a saddle's descent.", "known_errors": ["Against 9 binding energies of H, O and small molecules on Ru, Rh and Ir, derived from measurements, the mean absolute error was 0.33 eV (29% of the mean size) in rev-vdW-DF2, 0.49 (43%) in r²SCAN+rVV10, 0.33 (29%) in optB88-vdW and 0.29 (25%) in RPBE. In rev-vdW-DF2, all of them were too strong. RPBE's error is mostly that of NH₃ and two alkanes, which it binds too weakly or not at all. In rev-vdW-DF2, 7 differences between them of over 0.2 eV (0.61 on average) were 25% off, and 100% had the right sign. So rev-vdW-DF2 missed our pass mark (0.2 eV and 25%, with differences under 50% off and 85% right in sign). Trends between faces are barely tested. No measured case had a halogen, a precursor or a large ligand, or was on Mo or a compound.", "In all 26 whole reactions that were checked against tabulated enthalpies (of metal halides, carbonyls and RuO₄), all four methods put the way from the gaseous precursor to the film too far uphill, by a mean 1.6 to 1.9 eV a molecule (47% to 57% of the mean size). Their spread doesn't show this error, and how it's shared among the steps is unknown.", "A random 75 early fragments were searched again, about three times as hard and from another seed. In rev-vdW-DF2 that found a state over 0.1 eV lower (3% of a mean formation energy) in 6 of them, by at most 0.8 eV. The larger ones among them had had about 50 to 65 starts on PET-MAD, where later ones have 112."], "first_starts_that_became_something_else_on_PET-MAD": {"MoOCl2* + Cl*": 72, "MoOCl* + 2 Cl*": 5}, "adsorption_energy_eV": {"reaction": "MoOCl3(g) → MoOCl3*", "unpaired_electrons_in_the_gas": 1, "rev-vdW-DF2": -5.67, "r²SCAN+rVV10": -6.09, "optB88-vdW": -5.65, "RPBE": -3.68, "range": "2.41 eV, 46% of their mean size (0.44 eV without RPBE)", "signs": "agree"}, "formation_energy_eV": {"reaction": "Mo(solid) + 3 HCl(g) + H2O(g) → MoOCl3* + 2.5 H2(g)", "rev-vdW-DF2": -6.1, "r²SCAN+rVV10": -6.56, "optB88-vdW": -6.41, "RPBE": -4.32, "range": "2.24 eV, 38% of their mean size (0.46 eV without RPBE)", "signs": "agree"}, "desorption": {"about": "Whole, by detailed balance with an ideal gas, assuming that every collision sticks with no barrier, on 15 sites a nm². It may react sooner. The adsorbate's atoms vibrate harmonically on a rigid slab, with imaginary modes and those under 50 cm⁻¹ raised to that, which understates the entropy of what is loosely bound.", "°C": [200, 300, 400], "rev-vdW-DF2_zero_point_change_on_adsorbing_eV": 0.04, "free_energy_of_adsorption_at_10_Pa_eV": {"rev-vdW-DF2": [-4.05, -3.73, -3.41], "r²SCAN+rVV10": [-4.47, -4.14, -3.82], "optB88-vdW": [-4.03, -3.71, -3.38], "RPBE": [-2.06, -1.73, -1.41]}, "log10_rate_constant_per_s": {"rev-vdW-DF2": [-39.4, -29.1, -21.8], "r²SCAN+rVV10": [-43.8, -32.7, -24.9], "optB88-vdW": [-39.2, -28.9, -21.7], "RPBE": [-18.2, -11.6, -6.9], "range": [25.6, 21.1, 18.0], "range_without_RPBE": [4.6, 3.8, 3.2]}}, "in_rev-vdW-DF2": {"bonded": "Mo to 4 Mo; Cl to 1 Mo (×3); O to 1 Mo", "bonds_to_the_slab_Å": {"Mo1–Mo(s)": [2.78, 2.85, 2.85, 2.97], "Cl2–Mo(s)": [2.47], "Cl3–Mo(s)": [2.47], "Cl4–Mo(s)": [2.48], "O5–Mo(s)": [2.01]}, "own_bonds_Å": {"Mo1–Cl2": 2.43, "Mo1–Cl3": 2.43, "Mo1–Cl4": 2.49, "Mo1–O5": 1.82}, "bader_charge_e": -1.36, "bader_charges_e": {"Mo1": 1.24, "Cl2": -0.55, "Cl3": -0.55, "Cl4": -0.58, "O5": -0.91}, "work_function_eV": {"clean": 4.15, "with_it": 4.52}, "d_band_centre_of_the_bonded_atoms_when_clean_eV": -0.3, "largest_move_of_a_slab_atom_Å": 0.13, "wavenumbers_cm-1": "77 94 97 144 156 180 182 207 208 261 278 287 299 411 692", "poses_and_their_eV_above_it_on_the_structures_mesh": [["Mo to 4 Mo; Cl to 1 Mo (×3); O to 1 Mo", 0.0], ["Mo to 4 Mo; Cl to 1 Mo (×3); O to 1 Mo", 0.15]], "structure_Å": "Mo1 0.00 0.00 1.75; Cl2 1.76 -1.61 2.23; Cl3 -1.60 1.77 2.23; Cl4 1.73 1.72 2.24; O5 -1.29 -1.28 1.77; Mo(s) -1.39 -1.38 -0.23; Mo(s) 1.57 1.57 -0.23; Mo(s) -1.35 1.56 -0.21; Mo(s) 1.55 -1.36 -0.21"}, "run_times": ["a search for a fragment's poses with the learned potential PET-MAD (113 atoms): 3,082 s on 16 vCPUs (Intel Xeon).", "relaxations with a learned potential, and not DFT (113 atoms): 26 s on one shared H100.", "rev-vdW-DF2 relaxation of a slab, 4 runs (108 to 113 atoms): 56 to 233 s each on 16 vCPUs (AMD EPYC, Intel Xeon).", "rev-vdW-DF2 single point on a slab, with a search for lower electronic states, 3 runs (108 to 113 atoms): 35 to 873 s each on 16 vCPUs (AMD EPYC, Intel Xeon).", "r²SCAN+rVV10 single point on a slab, with a search for lower electronic states, 2 runs (108 to 113 atoms): 288 to 332 s each on 16 vCPUs (Intel Xeon).", "optB88-vdW single point on a slab, with a search for lower electronic states, 2 runs (108 to 113 atoms): 106 to 247 s each on 16 vCPUs (AMD EPYC, Intel Xeon).", "RPBE single point on a slab, with a search for lower electronic states, 2 runs (108 to 113 atoms): 81 to 180 s each on 16 vCPUs (AMD EPYC, Intel Xeon).", "rev-vdW-DF2 force constants of an adsorbate by finite differences in the DFT code (113 atoms): 1,081 s on 16 vCPUs (Intel Xeon)."]}